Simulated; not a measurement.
{"material": "amorphous SiO₂/largely crystalline HfO₂ with an oxide layer of 50% Dy and 50% Ga", "family": "dipole layers between amorphous silica and largely crystalline hafnia", "design": {"dopant": "Ga", "codopant": "Dy", "share": 50}, "added_cations_1e14_per_cm2": {"Dy": 3.63, "Ga": 3.63}, "method": "Learned potentials made this structure. NEP89 quenched the two films, and PET-MAD relaxed them, and then, with every mass set to 25 u, melted the middle of the stack at 5000 K, held it at 3200 K for 4.5 ps, cooled it to 1400 K in 9 ps and then to 100 K, and relaxed it. r²SCAN in our DFT code at 500 eV (PAW, Γ point, dipole correction) then relaxed it for up to 12 steps, towards 0.12 eV/Å. Atoms tagged 0 stayed where the potentials put them, and those tagged 2 moved as one body. The undoped stacks' and crystalline oxides' values were calculated beforehand in our DFT code, with the same PAW files. A threshold shift is the vacuum step of a blank, which is the same stack with a layer of HfO₂, less this stack's. The learned potential is poor for open 4f shells, so it melted Y in place of Dy, and only the DFT relaxation tells the two apart. There Dy is trivalent, with its 4f electrons held in the core, so their levels are left out of the gap.", "check_against_measurements": "This method missed its check: for six elements, differences between mean shifts were 0.32 V off, where 0.25 was allowed and predicting no change gives 0.44. That supports a large change's direction, and not its size. The other quantities are unchecked. Measured with Dy alone, in other stacks: about −0.25 V from a 1 nm cap, of which an unknown share reached the interface (Van Elshocht et al., Journal of Vacuum Science and Technology B 27, 209, 2009). No measured shift was compared for Ga.", "limits": "There is no silicon channel, gate metal or fixed charge, and the layer was put at the interface by hand. The potentials have no explicit long-range electrostatics. PET-MAD's energies favour large dipoles more than r²SCAN's do, so it probably exaggerates differences between layers. The slab's free faces can set its gap. The melt's height is fixed by an assumed volume for each oxide, which the added thickness mostly repeats.", "note": "This is one small glass. Its step scatters from glass to glass by 0.6 to 1.2 V, depending on the layer, so only the mean of many is a prediction. A state's shares are as our DFT code divides it among the atoms, and another division would give other shares.", "caution": "Some of these results are doubtful; see the notes after them.", "zero_of_the_shifts": "The blank only adds HfO₂ to HfO₂, which should shift nothing, yet its vacuum step lies 0.26 ± 0.05 V from that of the stack with no layer, for an unknown cause. So the zero of these shifts is unsure by about that much, and those from the blank were mostly more negative than the measured ones. This layer's mean shift is negative from the blank and positive from the stack with no layer, so the calculation doesn't show which way it moves a threshold.", "threshold_shift_of_all_cells_V": {"mean": -0.204, "standard_error": 0.069, "cells": 127, "mean_from_the_stack_with_no_layer": 0.061}, "r2SCAN": {"vacuum_step_hafnia_less_silica_eV": -0.195, "slab_gap_eV": 3.93, "highest_filled_state_shares": {"O": 0.95, "Si": 0.0, "Hf": 0.03, "Dy": 0.0, "Ga": 0.01}, "lowest_empty_state_shares": {"O": 0.62, "Si": 0.1, "Hf": 0.04, "Dy": 0.09, "Ga": 0.15}, "threshold_shift_V": -0.721, "largest_force_left_eV_per_angstrom": 0.101, "dopants": {"Dy": {"effective_coordination_number": 5.18, "oxygen_bond_angstrom": 2.249, "share_of_its_oxygens_on_Si": 0.35, "share_of_its_oxygens_on_Hf": 0.53}, "Ga": {"effective_coordination_number": 3.91, "oxygen_bond_angstrom": 1.86, "share_of_its_oxygens_on_Si": 0.4, "share_of_its_oxygens_on_Hf": 0.47}}, "Si_O_Si_bridges": 41, "oxygens_on_one_Si": 14, "O_O_bonds": 0}, "structure_from_the_learned_potentials": {"cell_angstrom": [10.5, 10.5, 29.0], "elements": "O O O O O O O O O O Si O O Si O Si O Si Si Si O O Si O Si Si O O O O O O O O O Si Si Si Si O O O O Si Si Si Si O O O O O O Si O Si Si Si O Si Si O O O Si O O O O O O O O O Hf O O Hf O O O O Hf Hf O Hf Hf O O O O O O O Hf Hf Hf O O O Hf O O O O Hf O O O O O Hf Hf O O O O Hf O O O Hf Hf O O Hf Hf O O O Hf O Hf O O Hf Hf O Hf O Hf O O O Dy O Ga O O Dy Dy Ga Ga O Dy O O O O O O O Ga O", "tags": "11111101011001100110110011000111111010000000110010101101010001010100000021221212222211112112111112211221111222121222221121212211222221111121221111111111111111111111", "positions_angstrom": [[2.02, 4.706, 12.063], [4.781, 4.384, 11.905], [9.52, 10.117, 10.966], [1.437, 0.456, 10.031], [10.462, 3.749, 13.622], [7.71, 3.18, 17.633], [4.453, 9.65, 6.897], [9.991, 0.564, 13.396], [8.537, 1.467, 6.449], [8.808, 6.899, 10.951], [3.432, 4.301, 11.107], [7.376, 3.233, 5.136], [0.946, 4.693, 7.138], [4.044, 1.791, 14.372], [5.694, 0.133, 10.735], [6.876, 3.673, 9.059], [5.668, 2.308, 6.661], [5.874, 10.485, 12.357], [1.759, 2.023, 10.337], [7.638, 4.477, 6.177], [7.578, 4.647, 10.172], [6.968, 2.126, 9.567], [7.037, 1.801, 5.921], [3.736, 7.984, 8.956], [8.485, 3.543, 16.222], [10.448, 10.304, 9.663], [4.227, 7.091, 6.55], [0.634, 2.072, 6.729], [2.06, 8.692, 7.031], [8.795, 8.629, 12.997], [7.461, 0.303, 12.624], [3.486, 5.464, 9.93], [5.528, 8.957, 12.772], [0.716, 2.41, 11.512], [3.43, 5.399, 16.444], [10.15, 5.696, 7.161], [9.364, 7.186, 12.459], [1.544, 3.213, 7.467], [5.978, 0.838, 9.308], [6.539, 0.26, 5.544], [0.088, 8.867, 8.863], [5.784, 6.479, 8.526], [7.687, 3.846, 7.675], [4.573, 2.698, 7.787], [4.986, 7.435, 12.586], [4.542, 6.711, 9.607], [0.469, 8.68, 7.281], [9.09, 5.178, 6.036], [5.22, 7.11, 11.008], [5.279, 3.87, 8.701], [3.442, 7.264, 13.003], [10.352, 9.984, 6.505], [3.173, 2.71, 10.798], [8.981, 10.218, 12.509], [9.738, 0.863, 8.636], [0.498, 3.882, 12.118], [5.798, 6.813, 6.919], [9.004, 5.499, 10.156], [4.536, 1.378, 8.743], [9.944, 0.983, 7.035], [3.575, 8.362, 7.367], [5.942, 6.496, 13.531], [6.461, 5.6, 6.09], [2.876, 2.868, 19.281], [6.073, 9.755, 6.76], [4.785, 3.267, 14.514], [9.519, 5.755, 8.655], [6.605, 8.215, 6.608], [3.15, 3.108, 7.126], [6.627, 10.364, 8.176], [1.504, 2.949, 9.055], [10.481, 7.232, 6.764], [4.864, 1.44, 22.047], [0.481, 0.346, 16.094], [1.361, 8.161, 23.436], [1.359, 9.415, 21.853], [1.332, 0.76, 18.562], [6.61, 5.576, 22.336], [1.162, 5.272, 17.979], [1.364, 6.689, 22.049], [6.61, 4.201, 23.806], [8.357, 9.417, 21.854], [10.111, 5.578, 22.336], [4.863, 2.909, 23.438], [6.748, 5.434, 20.259], [0.601, 1.645, 14.673], [6.6, 1.563, 18.538], [2.994, 9.692, 17.516], [8.36, 6.692, 22.046], [8.402, 5.587, 18.39], [6.578, 2.908, 19.973], [1.364, 4.163, 21.856], [3.129, 8.154, 19.999], [4.952, 2.737, 17.904], [1.232, 4.069, 19.696], [1.565, 9.498, 19.63], [10.156, 1.295, 17.655], [3.113, 1.762, 23.864], [3.11, 4.202, 23.815], [1.311, 5.664, 14.868], [8.363, 4.141, 19.719], [10.106, 1.763, 23.864], [3.113, 7.013, 23.864], [10.089, 2.912, 19.075], [5.012, 5.377, 18.494], [6.647, 6.743, 18.604], [6.589, 6.314, 16.556], [6.61, 9.453, 23.812], [8.361, 1.444, 22.038], [4.861, 6.691, 22.045], [3.244, 0.19, 20.2], [10.108, 0.327, 22.337], [4.651, 3.897, 19.732], [6.61, 7.01, 23.863], [10.111, 7.012, 23.862], [4.867, 9.416, 21.851], [4.858, 4.164, 21.855], [3.11, 0.327, 22.336], [0.867, 7.91, 18.507], [10.113, 5.238, 20.277], [1.36, 1.439, 22.053], [4.778, 9.29, 19.745], [4.862, 8.161, 23.436], [10.115, 10.151, 20.177], [3.111, 9.454, 23.805], [8.361, 2.911, 23.432], [3.16, 1.3, 17.731], [6.648, 0.239, 20.184], [8.361, 4.169, 21.85], [6.616, 1.76, 23.861], [8.36, 8.161, 23.437], [10.109, 4.204, 23.808], [6.613, 0.324, 22.336], [3.0, 5.263, 20.175], [1.668, 2.695, 16.524], [9.926, 6.726, 17.685], [8.252, 9.475, 19.718], [8.48, 8.066, 18.306], [1.361, 2.912, 23.441], [4.036, 1.047, 15.836], [3.112, 5.574, 22.341], [10.106, 9.454, 23.809], [6.574, 8.223, 20.019], [4.962, 7.995, 18.066], [5.358, 4.459, 16.441], [9.524, 7.209, 15.801], [1.979, 6.317, 13.275], [7.355, 3.91, 15.135], [2.472, 1.832, 13.921], [6.38, 4.362, 13.214], [3.036, 6.725, 18.357], [4.675, 9.455, 16.731], [9.951, 5.619, 14.744], [6.02, 9.181, 15.632], [7.308, 7.65, 15.072], [8.361, 0.484, 18.208], [9.379, 2.231, 15.899], [10.042, 4.651, 11.063], [0.452, 7.076, 12.621], [5.126, 0.225, 18.169], [8.664, 6.058, 13.454], [4.96, 1.002, 13.22], [1.868, 4.512, 16.335], [9.633, 4.7, 16.307]]}, "structure_after_r2SCAN": {"cell_angstrom": [10.5, 10.5, 29.0], "elements": "O O O O O O O O O O Si O O Si O Si O Si Si Si O O Si O Si Si O O O O O O O O O Si Si Si Si O O O O Si Si Si Si O O O O O O Si O Si Si Si O Si Si O O O Si O O O O O O O O O Hf O O Hf O O O O Hf Hf O Hf Hf O O O O O O O Hf Hf Hf O O O Hf O O O O Hf O O O O O Hf Hf O O O O Hf O O O Hf Hf O O Hf Hf O O O Hf O Hf O O Hf Hf O Hf O Hf O O O Dy O Ga O O Dy Dy Ga Ga O Dy O O O O O O O Ga O", "tags": "11111101011001100110110011000111111010000000110010101101010001010100000021221212222211112112111112211221111222121222221121212211222221111121221111111111111111111111", "positions_angstrom": [[2.117, 4.731, 11.988], [4.908, 4.391, 11.794], [9.613, 10.148, 10.956], [1.495, 0.465, 9.981], [10.59, 3.82, 13.575], [7.94, 3.351, 17.488], [4.453, 9.65, 6.897], [10.127, 0.6, 13.37], [8.537, 1.467, 6.449], [8.84, 6.92, 10.898], [3.523, 4.305, 11.063], [7.376, 3.233, 5.136], [0.946, 4.693, 7.138], [4.231, 1.927, 14.26], [5.757, 0.113, 10.717], [6.876, 3.673, 9.059], [5.668, 2.308, 6.661], [6.004, 10.522, 12.331], [1.825, 2.026, 10.322], [7.638, 4.477, 6.177], [7.606, 4.63, 10.182], [6.969, 2.128, 9.552], [7.037, 1.801, 5.921], [3.736, 7.984, 8.956], [8.724, 3.638, 16.076], [10.498, 10.319, 9.644], [4.227, 7.091, 6.55], [0.634, 2.072, 6.729], [2.06, 8.692, 7.031], [8.923, 8.668, 12.944], [7.587, 0.356, 12.572], [3.524, 5.492, 9.908], [5.669, 8.999, 12.746], [0.804, 2.426, 11.507], [3.696, 5.493, 16.264], [10.15, 5.696, 7.161], [9.49, 7.239, 12.363], [1.544, 3.213, 7.467], [5.978, 0.838, 9.308], [6.539, 0.26, 5.544], [0.088, 8.867, 8.863], [5.784, 6.479, 8.526], [7.687, 3.846, 7.675], [4.573, 2.698, 7.787], [5.116, 7.489, 12.547], [4.568, 6.735, 9.611], [0.469, 8.68, 7.281], [9.09, 5.178, 6.036], [5.307, 7.16, 10.965], [5.279, 3.87, 8.701], [3.57, 7.348, 12.947], [10.352, 9.984, 6.505], [3.247, 2.721, 10.732], [9.103, 10.268, 12.497], [9.738, 0.863, 8.636], [0.601, 3.92, 12.07], [5.798, 6.813, 6.919], [9.031, 5.496, 10.157], [4.536, 1.378, 8.743], [9.944, 0.983, 7.035], [3.575, 8.362, 7.367], [6.092, 6.547, 13.461], [6.461, 5.6, 6.09], [3.16, 3.043, 19.133], [6.073, 9.755, 6.76], [5.011, 3.379, 14.374], [9.519, 5.755, 8.655], [6.605, 8.215, 6.608], [3.15, 3.108, 7.126], [6.627, 10.364, 8.176], [1.504, 2.949, 9.055], [10.481, 7.232, 6.764], [5.174, 1.604, 21.86], [0.753, 0.445, 15.995], [1.672, 8.325, 23.25], [1.67, 9.579, 21.667], [1.643, 0.935, 18.438], [6.921, 5.74, 22.149], [1.441, 5.425, 17.798], [1.674, 6.853, 21.862], [6.92, 4.366, 23.62], [8.668, 9.581, 21.667], [10.422, 5.742, 22.15], [5.174, 3.073, 23.251], [7.03, 5.585, 20.072], [0.8, 1.727, 14.584], [6.887, 1.717, 18.394], [3.287, 9.846, 17.414], [8.671, 6.856, 21.86], [8.701, 5.757, 18.236], [6.868, 3.061, 19.827], [1.675, 4.328, 21.67], [3.441, 8.301, 19.824], [5.223, 2.876, 17.765], [1.522, 4.24, 19.525], [1.883, 9.635, 19.436], [10.449, 1.418, 17.572], [3.424, 1.926, 23.677], [3.421, 4.367, 23.628], [1.494, 5.755, 14.722], [8.655, 4.303, 19.55], [10.417, 1.927, 23.677], [3.424, 7.177, 23.678], [10.365, 3.074, 18.919], [5.302, 5.522, 18.313], [6.941, 6.885, 18.43], [6.876, 6.406, 16.387], [6.921, 9.617, 23.625], [8.672, 1.609, 21.851], [5.172, 6.856, 21.858], [3.572, 0.357, 20.0], [10.419, 0.491, 22.15], [4.948, 4.06, 19.57], [6.92, 7.174, 23.677], [10.422, 7.177, 23.676], [5.178, 9.58, 21.665], [5.169, 4.328, 21.669], [3.421, 0.491, 22.15], [1.19, 8.058, 18.315], [10.414, 5.412, 20.09], [1.671, 1.604, 21.867], [5.082, 9.432, 19.568], [5.173, 8.325, 23.249], [10.417, 10.302, 19.953], [3.422, 9.618, 23.619], [8.672, 3.075, 23.246], [3.458, 1.45, 17.626], [6.943, 0.39, 20.017], [8.672, 4.333, 21.664], [6.926, 1.924, 23.674], [8.671, 8.325, 23.251], [10.42, 4.368, 23.621], [6.924, 0.488, 22.149], [3.294, 5.435, 19.982], [1.894, 2.821, 16.391], [10.219, 6.892, 17.524], [8.543, 9.629, 19.535], [8.782, 8.229, 18.124], [1.672, 3.077, 23.254], [4.265, 1.188, 15.712], [3.423, 5.739, 22.154], [10.417, 9.618, 23.622], [6.873, 8.371, 19.832], [5.255, 8.132, 17.872], [5.628, 4.57, 16.29], [9.758, 7.329, 15.639], [2.093, 6.416, 13.133], [7.602, 3.955, 14.964], [2.665, 1.974, 13.799], [6.558, 4.447, 13.083], [3.334, 6.862, 18.177], [4.957, 9.61, 16.585], [10.132, 5.712, 14.644], [6.269, 9.326, 15.457], [7.536, 7.768, 14.926], [8.624, 0.632, 18.044], [9.625, 2.318, 15.816], [10.101, 4.653, 11.025], [0.586, 7.159, 12.417], [5.454, 0.358, 17.989], [8.83, 6.108, 13.363], [5.106, 1.087, 13.123], [2.117, 4.632, 16.175], [9.855, 4.795, 16.189]]}, "notes_on_the_results": {"known_limit": "Where our DFT code holds a lanthanide's 4f shell in the core, it uses pslibrary's PAW files with an added f projector. That projector was set by agreement with VASP, so a repeat in VASP isn't wholly independent. "}, "run_times": ["melt and quench of 2 cells with the learned potential PET-MAD, 64 runs (164 atoms): 2,379 to 7,115 s each on 4 vCPUs (AMD EPYC, Intel Xeon).", "r²SCAN relaxation in our DFT code, 128 runs (164 atoms): 133 to 1,207 s each on 16 vCPUs (AMD EPYC, Intel Xeon).", "HSE06 single point in our DFT code, 4 runs (164 atoms): 446 to 975 s each on 16 vCPUs (AMD EPYC, Intel Xeon)."]}